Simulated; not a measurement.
{"formula": "Hf2Ni2Ir2ZnAl", "space_group": "P-4m2", "property": "optical response and colour of a metal", "method": {"name": "r²SCAN", "program": "dft", "known_error": "In our tests on 21 metals, its reflectance near 633 nm missed the measured one by 4 percentage points in the median, but by 19 to 28 in copper, TiN and AuAl₂, and in an earlier test by 38 in VN."}, "notes": ["The spectrum is that of independent particles, without local fields or spin–orbit coupling. The free electrons' damping isn't calculated, but taken as 0.1 eV. The transitions between bands are smeared by 0.1 eV, and their lifetimes, which would smooth peaks and dips, are left out.", "A reflectance is a flat surface's at normal incidence, and the colour is that of its mirror reflection in daylight. They and ε are means over polarisations. The film is free-standing and has that mean ε, and the sunlight is AM1.5G. The sphere is far smaller than the wavelength, and a value for a range is a mean over photon energy. The dip is the lowest clear local minimum from 390 to 750 nm, and its place is only rough.", "The lowest plasmon is taken as the first energy at which ε₁ rises through zero with an ε₂ under 2, or under 5 if that zero is sharp. The strongest peak of energy loss can lie far higher. Over 8 eV ε₁ often grazes zero, so the plasmon can be many eV wide, and another zero could have counted. Its energy hasn't been tested against measurement."], "structure": {"cell": {"a": 4.368, "c": 6.197}, "sites": [["Hf", "1a", 0, 0, 0], ["Hf", "1c", 0.5, 0.5, 0.5], ["Ni", "2g", 0, 0.5, 0.2495], ["Ir", "2g", 0, 0.5, 0.7438], ["Zn", "1b", 0.5, 0.5, 0], ["Al", "1d", 0, 0, 0.5]], "relaxed_in": "r²SCAN", "starting_structure": "a calculated one from the Open Quantum Materials Database"}, "values": {"unscreened_plasma_energy_of_free_electrons_eV": 4.92, "polarisation_of_plasmon_and_onset": "none, as they are those of the mean ε", "lowest_plasmon_eV": 16.17, "interband_onset_eV": null, "reflectance_percent": {"450 nm": 40, "550 nm": 39, "633 nm": 39, "650 nm": 41}, "permittivity_at_633_nm": {"ε1": 2.0, "ε2": 10}, "dip_in_reflectance": {"wavelength_nm": 580, "reflectance_percent": 37}, "interband_ε2": {"0.5 eV": 57, "0.75 eV": 64, "1 eV": 22, "1.25 eV": 11, "1.5 eV": 11, "2 eV": 9.8, "3 eV": 12, "5 eV": 14}, "colour_CIELAB": {"L*": 69, "a*": -3, "b*": -1, "C*": 3}, "sunlight_absorbed_by_an_opaque_piece_percent": 45, "daylight_through_a_10_nm_film_percent": 36, "width_of_hyperbolic_range_eV": 0.0, "absorption_of_a_small_sphere_in_water_um2_per_um3": {"400 to 700 nm": 16, "700 to 1350 nm": 8.6}, "mean_interband_ε2_from_800_to_2500_nm": 32}, "ground_state": {"method": "r²SCAN", "program": "dft", "energy_above_hull_meV_per_atom": 58, "magnetic_order": "none"}, "notes_on_the_results": {"notes": ["The free electrons' plasma energy is 4.92 eV (4.9 across c and 5.0 along c). The mean ε₁ first rises through zero at 1.83 eV, but with an ε₂ of 11 that is too damped to count as a plasmon. The lowest zero that is sharp, or has little loss, is the plasmon at 16.17 eV.", "Up to 8 eV, the mean ε₂ of the transitions between bands has local peaks of 67 at 0.6 eV, 14 at 2.4 eV and 15 at 4.4 eV. It is already over 1 at 0.3 eV, the lowest energy that is looked at, so no onset is given. A clear window, in which it stays under 1 just above the plasmon, is looked for only where the plasmon lies under 5 eV.", "Between 0.5 and 5 eV, a small sphere of it in water absorbs with its most prominent peak at 1.89 eV, where its cross-section for each volume is 16 μm² per μm³ and ε is 0.65 + 10i for the polarisation that absorbs most. By 5 eV that cross-section has risen further, to 35. The sphere's plasmon needs ε₁ near −3.5 and a small ε₂.", "From 4.97 eV to 5.04 eV, ε₁ is negative for one polarisation and positive for another. But to count as hyperbolic it has to be larger in size than ε₂ in both, and no such range is 0.05 eV wide. Within that stretch it comes nearest at 5.00 eV, where ε is 0.48 + 14i across c and −0.42 + 14i along c."]}, "run_times": {"this_property": ["r²SCAN single point with independent-particle optics (8 atoms, 490 k-points, 245-point k-mesh for the optics, 138 bands, k·p interpolation between the k-points): 82 s on 4 vCPUs (AMD EPYC)."]}}